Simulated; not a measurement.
{"formula": "C13H11N3O2Os", "space_group": "P-1", "property": "effective masses", "method": {"name": "r²SCAN+rVV10 without spin–orbit coupling or phonons, as the bare bands' conductivity masses, averaged over each edge's carriers at 300 K", "program": "The DFT code and BoltzTraP2 26.3.1"}, "notes": ["A carrier's mass is the harmonic mean over directions.", "The distance to the next band is the least at one k-point, among the states within 0.1 eV of the edge.", "A density-of-states mass gives the effective density of states at 300 K, and can lie under the conductivity mass where a band isn't parabolic.", "Coordinates of k are in the reciprocal axes of the conventional cell.", "The remaining notes are on the crystal's structure and ground state.", "In a crystal of molecules, the gap in r²SCAN+rVV10 was typically 35 to 45% narrower than by G₀W₀ in our tests."], "structure": {"cell": {"a": 7.921, "b": 9.068, "c": 9.683, "alpha": 115.24, "beta": 96.84, "gamma": 103.94}, "sites": [["Os", "2i", 0.1625, 0.3091, 0.1298], ["C", "2i", 0.087, 0.4707, 0.2795], ["C", "2i", 0.1257, 0.8931, 0.2578], ["C", "2i", 0.1325, 0.986, 0.1721], ["C", "2i", 0.1637, 0.9763, 0.4196], ["C", "2i", 0.1798, 0.437, 0.023], ["C", "2i", 0.2042, 0.1552, 0.4987], ["C", "2i", 0.2051, 0.24, 0.4106], ["C", "2i", 0.2139, 0.9578, 0.9349], ["C", "2i", 0.2732, 0.8405, 0.8167], ["C", "2i", 0.3824, 0.1794, 0.8946], ["C", "2i", 0.3867, 0.8955, 0.739], ["C", "2i", 0.4337, 0.4562, 0.2618], ["C", "2i", 0.443, 0.0702, 0.7788], ["O", "2i", 0.0502, 0.5773, 0.3781], ["O", "2i", 0.2027, 0.5199, 0.9585], ["N", "2i", 0.1057, 0.8957, 0.0117], ["N", "2i", 0.1691, 0.1597, 0.251], ["N", "2i", 0.2677, 0.1267, 0.97], ["H", "2i", 0.0991, 0.7557, 0.1922], ["H", "2i", 0.163, 0.9036, 0.484], ["H", "2i", 0.2316, 0.2271, 0.6257], ["H", "2i", 0.2329, 0.7083, 0.7947], ["H", "2i", 0.2341, 0.3782, 0.4671], ["H", "2i", 0.4342, 0.805, 0.6504], ["H", "2i", 0.4247, 0.3158, 0.9303], ["H", "2i", 0.4594, 0.5953, 0.3161], ["H", "2i", 0.4683, 0.4263, 0.3576], ["H", "2i", 0.4671, 0.8794, 0.278], ["H", "2i", 0.4716, 0.5727, 0.8116]], "relaxed_in": "r²SCAN+rVV10", "starting_structure": "a measured one from the Crystallography Open Database"}, "values": {"electron_mass_mₑ": 5.2, "electron_masses_by_direction_mₑ": {"at 15° from c": 2.8, "at 9° from a": 5.8, "at 5° from the normal to the ac plane": 24}, "electron_density_of_states_mass_mₑ": 6.8, "effective_density_of_conduction_states_at_300_K_per_cm3": 4.5e+20, "conduction_bottom_at": "near k = (0.3, 0.31, −0.25)", "distance_to_the_next_conduction_band_eV": 0.08, "hole_mass_mₑ": 13, "hole_masses_by_direction_mₑ": {"at 23° from [111]": 8.7, "at 14° from [1−10]": 12, "at 18° from [10−1]": 26}, "hole_density_of_states_mass_mₑ": 9.2, "effective_density_of_valence_states_at_300_K_per_cm3": 7e+20, "valence_top_at": "near k = (0.16, −0.43, 0.27)", "distance_to_the_next_valence_band_eV": 0.44}, "ground_state": {"method": "r²SCAN+rVV10", "program": "dft", "energy_above_hull_meV_per_atom": 217, "magnetic_order": "none"}, "notes_on_the_results": {"on_the_method": {"known_error": "We have no test on crystals of molecules or on bands as narrow as its electrons' and holes', whose masses depend strongly on the functional, and whose real carriers often hop as small polarons."}}, "run_times": {"this_property": ["r²SCAN+rVV10 single point with band energies, 6 runs (60 atoms, 3×3×3 k-mesh): from 11 s (bands at 2 k-points) to 69 s (bands at 320 k-points) on 16 vCPUs (Intel Xeon), summing to 3.9 min.", "BoltzTraP2, band interpolation and Boltzmann transport (60 atoms, 6 bands, 392 irreducible k-points): 5 s on 4 vCPUs (AMD EPYC).", "Together these used 62 vCPU-minutes."]}}